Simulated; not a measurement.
{"formula": "Li6NiFe(CO3)2(PO4)2", "space_group": "Pm", "property": "altermagnetism and spin splitting", "method": {"name": "r²SCAN+U (U = 2.4 eV on Ni and 2.5 eV on Fe)", "program": "dft", "known_error": "Its classing of a given order agreed with a second analysis for all 137 antiferromagnets in our tests, so it is as sure as the calculated order and structure."}, "notes": ["These values belong to the calculated collinear order, which may well not be the real one, and another order would have others.", "The remaining notes are on the crystal's structure and ground state.", "In our tests on oxides, the gap in r²SCAN with a U missed measured ones by 0.5 eV on average, and was about as often too wide as too narrow.", "r²SCAN+U can choose the wrong magnetic order, or give one to a crystal that really has none."], "values": {"is_altermagnet": false, "largest_spin_moment_within_a_sphere_μB": 3.41}, "structure": {"cell": {"a": 4.929, "b": 6.343, "c": 8.403, "beta": 96.29}, "sites": [["Li", "1a", 0, 0, 0], ["Li", "1b", 0.4053, 0.5, 0.2075], ["Li", "2c", 0.4736, 0.2392, 0.8312], ["Li", "2c", 0.9386, 0.2677, 0.377], ["Ni", "1a", 0.4135, 0, 0.4337], ["Fe", "1b", 0.992, 0.5, 0.771], ["C", "1a", 0.5278, 0, 0.1457], ["C", "1b", 0.8731, 0.5, 0.0672], ["P", "1a", 0.9368, 0, 0.6904], ["P", "1b", 0.476, 0.5, 0.5119], ["O", "1a", 0.0455, 0, 0.5278], ["O", "1a", 0.2771, 0, 0.1729], ["O", "1a", 0.599, 0, 0.003], ["O", "1a", 0.6211, 0, 0.6659], ["O", "1a", 0.7097, 0, 0.2694], ["O", "1b", 0.123, 0.5, 0.0395], ["O", "1b", 0.3777, 0.5, 0.6775], ["O", "1b", 0.6873, 0.5, 0.9454], ["O", "1b", 0.7924, 0.5, 0.5314], ["O", "1b", 0.8048, 0.5, 0.2101], ["O", "2c", 0.0417, 0.1876, 0.7979], ["O", "2c", 0.3662, 0.3114, 0.4076]], "relaxed_in": "r²SCAN+U (U = 2.4 eV on Ni and 2.5 eV on Fe)", "starting_structure": "a calculated one from the Materials Project"}, "ground_state": {"method": "r²SCAN+U", "program": "dft", "energy_above_hull_meV_per_atom": 52, "magnetic_order": "antiferromagnetic"}, "notes_on_the_results": {"notes": ["In the calculated order, spins are opposed in half of the Fe–Ni pairs at 4.87 Å and in none of the Fe–Fe pairs at 4.93 Å. The real crystal's pattern can be another.", "It isn't an altermagnet, since a translation takes one spin's atoms to the other's, which makes the two spins' bands the same at every k-point. None of the orders that were searched is one."]}}